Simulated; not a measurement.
{"formula": "RbZnBe3F9", "space_group": "P-6c2", "property": "point defect", "of": {"defect": "O on F's site", "site": ["F", "6k", 0.4249, 0.2766, 0.25]}, "method": {"name": "HSE06 supercell at one k-point, with the atoms held where r²SCAN left them after a search in PBEsol, and corrected for its size", "program": "VASP 6.6.1, with our DFT code for the band gap and the permittivities, and pydefect 0.10.1 for the correction"}, "notes": ["Charges from +1 to −1 were calculated, in a supercell of 84 atoms whose images lie 9.7 Å apart. There, at one mean-value k-point, away from Γ, VASP relaxed eleven defect structures with PBEsol, and then, with r²SCAN, the best at each charge that the defect held. A relaxation stops, often at its first step in the second functional, once it is predicted to gain under 4 meV more in the first or 8 meV in the second, and that gain is counted. One that runs out of steps may have up to 50 meV left. The size correction (after Kumagai and Oba) uses a static permittivity of 4.3 to 5.1 by axis. Of two sites it is on the one that is lowest at a charge of −1, by 0.26 eV in PBEsol. Its other charges were started only there, and on another site its levels may differ.", "Only the nearest neighbours are listed, so longer bonds may be left out.", "The remaining notes are on the crystal's structure and ground state.", "The gap of a halide in r²SCAN is typically 25 to 35% too narrow, by our tests."], "caution": "Some of these results are doubtful; see the notes after them.", "values": {"host_band_gap_eV": 8.8, "stable_charges": [1, 0, -1], "transition_levels": [{"charges": "+1/0", "above_valence_band_eV": 0.98, "below_conduction_band_eV": 7.82}, {"charges": "0/-1", "above_valence_band_eV": 4.44, "below_conduction_band_eV": 4.36}]}, "structure": {"cell": {"a": 6.675, "c": 9.674}, "sites": [["Rb", "2a", 0, 0, 0], ["Zn", "2c", "1/3", "2/3", 0], ["Be", "6k", 0.4561, 0.0559, 0.25], ["F", "6k", 0.4249, 0.2766, 0.25], ["F", "12l", 0.0817, 0.4213, 0.1192]], "relaxed_in": "r²SCAN", "starting_structure": "a calculated one from the Materials Project"}, "ground_state": {"method": "r²SCAN", "program": "our DFT code", "energy_above_hull_meV_per_atom": 0, "magnetic_order": "none"}, "notes_on_the_results": {"notes": ["VASP then ran HSE06 on three of the defect's structures and on the perfect cell, with the atoms held. Those are the states that were stable in r²SCAN or might become so, and the hybrid hasn't tested any other charge. The valence-band top is the perfect cell's highest level, moved by r²SCAN's step from its k-point to the true top, and the gap of 8.8 eV is HSE06's by our DFT code.", "As the Fermi level rises through the gap, the defect's charge goes from +1 to 0, then −1. (+1/0) lies 0.98 eV above the valence-band top and 7.82 eV below the conduction-band bottom. (0/−1) lies 4.44 eV above the valence-band top and 4.36 eV below the conduction-band bottom.", "Counting from the valence-band top, the study from r²SCAN's energies, in the same gap, has (+1/0) at 0.90 eV; (0/−1) at 4.37 eV.", "At a charge of −1, it has 2 Be at 1.49 Å, where F had 2 Be at 1.58 Å. At a charge of 0, with one unpaired electron and 91% of the atoms' spin on one O, it has 2 Be at 1.63 Å, where F had 2 Be at 1.58 Å. At a charge of +1, it has 1 F at 1.50 Å and 2 Be at 1.61 to 1.70 Å, where F had 2 Be at 1.58 Å, and one F atom has moved 1.4 Å towards the defect's site.", "At a charge of +1, HSE06 leaves a force of 1.0 eV/Å, net of any in the perfect cell, on an atom, so that state might gain up to some tenths of an eV by relaxing.", "In the study in r²SCAN, the last hole at a charge of +1 is bound hardly more deeply, if at all, than one that traps itself in the perfect crystal, which gains 1.62 eV with its self-interaction avoided. So it may belong or pass to the host, and that charge may not be stable. HSE06 often makes so wide a gap too narrow, by a few tenths of an eV or, in the widest, by over 2 eV, so levels may lie further from one edge or both than is given, and one just inside the true gap may be missed."], "on_the_method": {"known_error": "Only two deep acceptors' levels were checked, which were 0.06 and 0.13 eV deeper than measured."}}, "run_times": {"this_property": ["Our DFT code, r²SCAN single point (28 atoms, 48 k-points): 18 s on 4 vCPUs (Intel Xeon).", "Our DFT code, HSE06 single point with band energies (28 atoms, 18 k-points, bands at 1 k-point): 59 s on 16 vCPUs (Intel Xeon).", "Our DFT code, r²SCAN single point with band energies (28 atoms, 75 k-points, bands at 4 k-points): 26 s on 4 vCPUs (Intel Xeon).", "Our DFT code, r²SCAN DFPT Γ-point phonons, permittivity and Born charges with their ground state (28 atoms, 48 k-points, further k-points of its own for the field's response): 1.8 min on 16 vCPUs (Intel Xeon).", "pydefect, finite-size charge corrections, 12 runs: 2 to 4 s each on 4 vCPUs, summing to 37 s.", "Its runs, timed or not, include those on the perfect crystal, and the semilocal search for the defect's structures."]}}